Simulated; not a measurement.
{"formula": "MgZr3Co8", "space_group": "R3m", "property": "orbital make-up of the electronic states", "method": {"name": "r²SCAN, with Löwdin's projections of the states", "program": "our DFT code", "known_error": "In our tests on 61 crystals, our DFT code and VASP agreed within 0.05 eV on a centre and 1 point on a share nine times in ten, but another choice of orbitals often changes a share by 10 to 60% of itself, and typically moves a centre by 0.1 eV, or by 0.3 for an early metal's d and 0.7 for a metal's p."}, "notes": ["Our DFT code projects the states on free atoms' orbitals, made orthogonal by Löwdin's method, and our own script averages over energy, so counts and shares are approximate.", "A shell's centre is the mean energy of the middle 80% of its filled states, over all its element's atoms, and its marks are the means around their 10% and 90% points. Its count includes its share of the bonds, so a formally empty shell has one too.", "Energies are from the Fermi level, and states are counted down to −12 eV, or −17 for Zr 4d. A shell may have gaps between its marks, so its centre is a mean and needn't be a level. Weight in a distant band can pull a mark far out, and the centre too.", "Densities of states are of both spins, and are converged to about 5%, except beside narrow peaks and in dips. Those at the Fermi level are averaged over about 0.1 eV, so beside a steep edge they take in its tail.", "The rest of the states lies in shells that aren't named, such as most elements' outer s, or in no orbital, as between the atoms. Most metals' empty p shells aren't projected on, so their neighbours' counts and shares take in part of that weight.", "The remaining notes are on the crystal's structure and ground state.", "r²SCAN puts the magnetic metals Cr, Fe and Co too low in energy beside many of their compounds, so one that has been made can seem unstable, most of all where that element is among its competing phases.", "r²SCAN can give a metal moments that are too large, or that the real one lacks, and can choose the wrong order."], "values": {"filled_shells": {"Zr 4d": {"electrons_per_atom": 3.3, "centre_eV": -2.6, "lower_mark_eV": -4.7, "upper_mark_eV": -0.6}, "Co 3d": {"electrons_per_atom": 7.8, "centre_eV": -2.45, "lower_mark_eV": -4.1, "upper_mark_eV": -0.8}}, "states_at_the_fermi_level_per_eV_per_atom": 1.0, "mean_states_per_eV_per_atom_in_ranges_from_the_fermi_level": {"−1.5 to 0 eV": 0.96, "−0.3 to 0 eV": 1.11, "0 to 0.3 eV": 0.67, "0 to 1.5 eV": 1.02}, "shares_at_the_fermi_level_percent": {"Co 3d": 72, "Zr 4d": 15, "the rest": 13}, "states_at_the_fermi_level_per_eV_per_atom_of_its_element": {"Zr 4d": 0.59, "Co 3d": 1.08}}, "structure": {"cell": {"a": 4.877, "c": 23.941}, "sites": [["Mg", "3a", 0, 0, 0], ["Zr", "3a", 0, 0, 0.1225], ["Zr", "3a", 0, 0, 0.503], ["Zr", "3a", 0, 0, 0.6301], ["Co", "3a", 0, 0, 0.3138], ["Co", "3a", 0, 0, 0.8143], ["Co", "9b", 0.1672, 0.8328, 0.3977], ["Co", "9b", 0.1672, 0.8328, 0.8975]], "relaxed_in": "r²SCAN", "starting_structure": "a calculated one from the Alexandria database"}, "ground_state": {"method": "r²SCAN", "program": "our DFT code", "energy_above_hull_meV_per_atom": 17, "magnetic_order": "ferromagnetic"}, "notes_on_the_results": {"notes": ["Within 1.5 eV of the Fermi level the density of states, per eV and atom and averaged over about 0.1 eV, is highest (1.67) at +0.85 eV. It stays above half of that from +0.48 to +1.28 eV. Within 1.5 eV of the Fermi level it is lowest (0.45) at +0.30 eV."]}, "run_times": {"this_property": ["Our DFT code, r²SCAN single point with density of states (12 atoms, 9×9×9 k-mesh, 16×16×16 k-mesh for the density of states, spin-polarised): 3.5 min on 16 vCPUs (AMD EPYC)."]}}